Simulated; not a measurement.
{"formula": "C8H11ClCuN2O3S", "space_group": "P-1", "property": "Bader charges", "method": {"name": "r²SCAN+rVV10, with Bader's analysis of the density", "program": "our DFT code", "known_error": "In our tests on over 100 crystals, our DFT code's and VASP's mean charges of an element differed by 0.01 e in the median, and by about 0.3 e at most, in perchlorates, where our DFT code's match a calculation with all the electrons."}, "notes": ["Sites are numbered by element in the order of the structure's list, and are given only where an element's atoms differ by 0.05 e or more.", "A Bader charge is not an oxidation state: in a salt it's usually smaller, and in an alloy it also counts how the atoms share the space.", "Our own script averages the atoms' charges, and gives any maximum of the density on a bond between two like atoms of a non-metal or metalloid to those atoms.", "The remaining notes are on the crystal's structure and ground state.", "r²SCAN binds monovalent Cu in oxides too weakly against divalent Cu and the metal, by about 0.1 eV for each Cu atom in our test against measurement. So it makes Cu₂O unstable against CuO and Cu, though the real one is stable. r²SCAN binds monovalent Cu in halides too weakly against divalent Cu and the metal, by 0.3 to 0.5 eV for each Cu atom in our tests against measurement. So it makes the real CuCl, CuBr and CuI unstable, and halides with less Cu too stable.", "Without a U, the gap in r²SCAN+rVV10 of a compound with moments on an open d shell can be several times too narrow.", "r²SCAN+rVV10 can choose the wrong magnetic order, or give one to a crystal that really has none."], "caution": "The crystal's structure or ground state is in some doubt; see the notes after the results.", "values": {"mean_charges_e": {"N": -1.21, "H": 0.12, "Cu": 1.11, "C": 0.18, "O": -1.4, "S": 3.35, "Cl": -0.64}, "charges_of_unlike_sites_e": {"N1": -1.31, "N2": -1.1, "H1": 0.1, "H2": 0.43, "H3": 0.05, "H4": 0.1, "H5": 0.12, "H6": 0.11, "H7": 0.14, "H8": 0.04, "H9": 0.09, "H10": 0.08, "H11": 0.12, "C1": 0.5, "C2": -0.03, "C3": 0.31, "C4": -0.04, "C5": 0.52, "C6": -0.16, "C7": 0.33, "C8": 0.0}, "mean_basin_volumes_Å3": {"N": 11.3, "H": 5.5, "Cu": 10.5, "C": 9.7, "O": 16.6, "S": 5.1, "Cl": 28.0}}, "structure": {"cell": {"a": 8.115, "b": 8.168, "c": 9.021, "alpha": 105.26, "beta": 97.87, "gamma": 112.21}, "sites": [["N", "2i", 0.1263, 0.2183, 0.315], ["N", "2i", 0.1359, 0.6857, 0.7705], ["H", "2i", 0.006, 0.2479, 0.6594], ["H", "2i", 0.0418, 0.5474, 0.7311], ["H", "2i", 0.1811, 0.6693, 0.5402], ["H", "2i", 0.1866, 0.4648, 0.9259], ["H", "2i", 0.2619, 0.8972, 0.6799], ["H", "2i", 0.3034, 0.2305, 0.7373], ["H", "2i", 0.3504, 0.182, 0.2607], ["H", "2i", 0.3738, 0.641, 0.7616], ["H", "2i", 0.41, 0.8543, 0.9037], ["H", "2i", 0.4281, 0.5988, 0.012], ["H", "2i", 0.4809, 0.1962, 0.5342], ["Cu", "2i", 0.0105, 0.2079, 0.102], ["C", "2i", 0.0295, 0.2363, 0.4231], ["C", "2i", 0.0898, 0.2405, 0.5762], ["C", "2i", 0.1477, 0.7557, 0.636], ["C", "2i", 0.2552, 0.2288, 0.6185], ["C", "2i", 0.2836, 0.2032, 0.3548], ["C", "2i", 0.299, 0.6067, 0.9724], ["C", "2i", 0.3161, 0.7048, 0.8506], ["C", "2i", 0.3534, 0.2092, 0.506], ["O", "2i", 0.0932, 0.7579, 0.0933], ["O", "2i", 0.2195, 0.6093, 0.2441], ["O", "2i", 0.4249, 0.9078, 0.2237], ["S", "2i", 0.2608, 0.7311, 0.1478], ["Cl", "2i", 0.2211, 0.1465, 0.9816]], "relaxed_in": "r²SCAN+rVV10", "starting_structure": "a measured one from the Crystallography Open Database"}, "ground_state": {"method": "r²SCAN+rVV10", "program": "our DFT code", "energy_above_hull_meV_per_atom": 224, "magnetic_order": "ferromagnetic", "kind_of_order_is_decided_in_this_method": false}, "notes_on_the_results": {"notes": ["The remaining notes are on the crystal's structure and ground state.", "Its volume ends 5% smaller than in the measured structure from which it began. The calculation leaves out thermal and zero-point expansion.", "The magnetic order is undecided, since the lowest states are too close to rank with confidence."]}, "run_times": {"this_property": ["Our DFT code, r²SCAN+rVV10 single point with Bader charges (54 atoms, 80 k-points, spin-polarised): 2.4 min on 16 vCPUs (Intel Xeon)."]}}